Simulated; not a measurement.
{"formula": "CaY2S4", "space_group": "Fd-3m", "property": "lattice thermal conductivity", "of": {"temperature_K": 300}, "method": {"name": "the phonons' Boltzmann equation with three-phonon, four-phonon and isotope scattering, and wave-like tunnelling between branches, on forces from r²SCAN+rVV10", "program": "The DFT code, phono3py 4.13 and FourPhonon 1.3, with our own scripts for the force constants", "known_error": "In our test of r²SCAN near 300 K on 44 crystals that are bonded in three dimensions, it lay typically 13% above single crystals' measured values and 50% above polycrystals', and one in ten was off by a factor of 2."}, "notes": ["The crystal is taken as perfectly ordered, and any mixing of its elements on one kind of site, as in a solid solution, would usually lower the conductivity, and greatly if their masses differ widely.", "The conductivity is a mean over directions, for the perfect lattice as it is at 0 K, whether or not that survives to this temperature.", "The force constants were fitted to the forces in 44 randomly displaced supercells, with Born charges found by perturbation theory with r²SCAN.", "The strongest bonds set the cubic forces' share, which says little of a loosely held atom.", "The carriers' medians are weighted by the heat that each mode carries, and that of the free path needn't be the product of the other two. These medians follow whichever modes still carry the heat, so more scattering can raise them.", "Branches are counted from the lowest at each wavevector.", "The phonons' mesh has 729 wavevectors, and a listed mode's share of the heat is that of all its equivalent wavevectors together. The modes nearest Γ also stand for the longer waves that the mesh misses, so their shares, and those of the lowest frequencies, depend on the mesh.", "Tunnelling between branches is in the conductivity, and is left out of the shares of the heat and of the medians.", "Wavevectors q are in the reciprocal axes of the conventional cell.", "The remaining notes are on the crystal's structure and ground state.", "The gap in r²SCAN+rVV10 is typically 20 to 30% too narrow, by our tests."], "caution": "The crystal's structure or ground state is in some doubt; see the notes after the results.", "structure": {"origin_choice": 2, "cell": {"a": 11.443}, "sites": [["Ca", "8a", 0.125, 0.125, 0.125], ["Y", "16d", 0.5, 0.5, 0.5], ["S", "32e", 0.2608, 0.2608, 0.2608]], "relaxed_in": "r²SCAN+rVV10", "starting_structure": "a calculated one from the Open Quantum Materials Database"}, "values": {"conductivity_W_per_m_K": 5.4, "isotopically_pure_conductivity_W_per_m_K": 5.4, "conductivity_in_100_nm_grains_W_per_m_K": 3.2, "frequency_below_which_heat_is_carried_in_100_nm_grains_cm-1": {"50%": 58, "90%": 170}, "percent_of_heat_by_the_lowest_three_branches_in_100_nm_grains": 58, "lattice_thermal_diffusivity_mm2_per_s": 3.8, "isochoric_heat_capacity_MJ_per_m3_K": 1.42, "heat_carriers": {"median_free_path_nm": 62, "median_speed_km_per_s": 2.5, "median_lifetime_ps": 20, "percent_of_heat_capacity_that_carries_half_the_heat": 0.98}, "frequency_below_which_heat_is_carried_cm-1": {"50%": 42, "90%": 122}, "percent_of_heat_by_frequency_cm-1": {"0 to 20": 11, "20 to 40": 36, "40 to 60": 23, "60 to 80": 10, "80 to 100": 6, "100 to 120": 4, "120 to 140": 3, "140 to 160": 1, "160 to 180": 2, "over 180": 5}, "percent_of_heat_by_branch": {"1": 20, "2": 30, "3": 22, "4": 3, "5": 3, "6": 7, "7 to 42": 15}, "modes_that_carry_the_most_heat": [{"branch": 3, "at": "q = (1/9, 1/9, 1/9)", "equivalent_wavevectors": 8, "frequency_cm-1": 32, "speed_km_per_s": 5.5, "lifetime_ps": 72, "percent_of_heat": 9.4}, {"branch": 3, "at": "q = (2/9, 0, 0)", "equivalent_wavevectors": 6, "frequency_cm-1": 32, "speed_km_per_s": 4.8, "lifetime_ps": 57, "percent_of_heat": 4.1}, {"branch": 1, "at": "q = (1/3, 1/9, 1/9)", "equivalent_wavevectors": 24, "frequency_cm-1": 24, "speed_km_per_s": 2.9, "lifetime_ps": 42, "percent_of_heat": 3.3}, {"branch": 2, "at": "q = (2/9, 2/9, 0)", "equivalent_wavevectors": 12, "frequency_cm-1": 26, "speed_km_per_s": 2.8, "lifetime_ps": 82, "percent_of_heat": 3.2}, {"branch": 3, "at": "q = (1/3, 1/9, 1/9)", "equivalent_wavevectors": 24, "frequency_cm-1": 54, "speed_km_per_s": 4.1, "lifetime_ps": 20, "percent_of_heat": 3.1}, {"branch": 3, "at": "q = (2/9, 2/9, 0)", "equivalent_wavevectors": 12, "frequency_cm-1": 48, "speed_km_per_s": 4.5, "lifetime_ps": 29, "percent_of_heat": 3.0}, {"branch": 2, "at": "q = (1/3, 1/3, 1/9)", "equivalent_wavevectors": 24, "frequency_cm-1": 36, "speed_km_per_s": 3.0, "lifetime_ps": 40, "percent_of_heat": 2.9}, {"branch": 1, "at": "q = (2/9, 0, 0)", "equivalent_wavevectors": 6, "frequency_cm-1": 18, "speed_km_per_s": 2.7, "lifetime_ps": 130, "percent_of_heat": 2.8}], "heat_capacity_weighted_anharmonic_linewidth_percent_of_frequency": 1.3, "cubic_forces_at_classical_thermal_displacements_percent_of_harmonic": 19, "four_phonon_percent_of_heat_carrying_phonons_scattering": 7, "tunnelling_percent_of_conductivity": 6}, "ground_state": {"method": "r²SCAN+rVV10", "program": "dft", "energy_above_hull_meV_per_atom": 63, "magnetic_order": "none"}, "notes_on_the_results": {"notes": ["The conductivity would be 7% higher without four-phonon scattering, and 1% lower in the relaxation-time approximation.", "Our own correction for the longest sound waves, which phono3py's mesh samples poorly, gives 11% of the conductivity.", "The grains' walls are taken to scatter every phonon. The conductivity in grains includes 0.28 W/(m K) of tunnelling, which was calculated again with the walls' scattering added to the modes' widths.", "Tunnelling isn't calculated again for the mean values without four-phonon scattering and with one isotope of each element, but is held at 0.33 W/(m K).", "By the fitted force constants, the lowest optical mode at Γ is 62 cm⁻¹, with 73% of its kinetic energy on Y and 27% on S; and the lowest mode of the waves that double the cell, at L, is 37 cm⁻¹, moving the atoms mostly across the wavevector, with 57% of its kinetic energy on Y and 37% on S. Under 40 cm⁻¹ the fit can be off by tens of cm⁻¹, and can hide a weak instability. A mode can be low because its atoms are heavy, so these shares needn't show which atom is held most loosely.", "A separate calculation of its harmonic spectrum, by frozen waves, found no imaginary mode at its own wavevectors.", "The remaining notes are on the crystal's structure and ground state.", "Another structure of this formula, one from the Materials Project in space group Pnma, lies 63 meV per atom below the crystal."]}, "run_times": {"this_property": ["Drawing of randomly displaced supercells: 1 s on 4 vCPUs (AMD EPYC).", "r²SCAN+rVV10 single point, 48 runs: from 5 s (42 atoms, 4 k-points) to 41 s (70 atoms, 2×2×2 k-mesh) on 16 vCPUs (Intel Xeon), summing to 13 min.", "r²SCAN DFPT permittivity and Born charges with their ground state (14 atoms, 4×4×4 k-mesh, further k-points of its own for the field's response): 11 s on 16 vCPUs (Intel Xeon).", "phono3py and FourPhonon, phonon Boltzmann transport with three-phonon scattering and randomly sampled four-phonon processes, after a fit of force constants to given forces (14 atoms, 729 three-phonon q-points): 2.2 min on 16 vCPUs (AMD EPYC).", "Together these used 4.2 vCPU-hours."]}}